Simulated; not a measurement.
{"formula": "Sc2PdGa", "space_group": "P4/mmm", "property": "Bader charges", "method": {"name": "r²SCAN, with Bader's analysis of the density", "program": "our DFT code", "known_error": "In our tests on over 100 crystals, our DFT code's and VASP's mean charges of an element differed by 0.01 e in the median, and by about 0.3 e at most, in perchlorates, where our DFT code's match a calculation with all the electrons."}, "notes": ["A Bader charge is not an oxidation state: in a salt it's usually smaller, and in an alloy it also counts how the atoms share the space.", "Our own script averages the atoms' charges, and gives any maximum of the density on a bond between two like atoms of a non-metal or metalloid to those atoms.", "Electrons between the atoms, as in an electride, count as an atom's unless the density has a maximum there."], "structure": {"cell": {"a": 3.339, "c": 6.561}, "sites": [["Sc", "2g", 0, 0, 0.2444], ["Pd", "1c", 0.5, 0.5, 0], ["Ga", "1d", 0.5, 0.5, 0.5]], "relaxed_in": "r²SCAN", "starting_structure": "a calculated one from the Open Quantum Materials Database"}, "values": {"mean_charges_e": {"Sc": 1.51, "Pd": -1.69, "Ga": -1.34}, "mean_basin_volumes_Å3": {"Sc": 11.4, "Pd": 25.5, "Ga": 24.7}}, "ground_state": {"method": "r²SCAN", "program": "our DFT code", "energy_above_hull_meV_per_atom": 4, "magnetic_order": "none"}, "run_times": {"this_property": ["Our DFT code, r²SCAN single point with Bader charges (4 atoms, 2,744 k-points): 12 s on 4 vCPUs (AMD EPYC)."]}}